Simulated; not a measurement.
{"formula": "Ba3(PO4)2", "space_group": "P2_1/c", "property": "lattice thermal conductivity", "of": {"temperature_K": 300}, "method": {"name": "harmonic phonons by finite displacements in r²SCAN", "program": "Our DFT code for the forces and phonopy 4.13 for the interpolation, with our own scripts for the force constants and sums", "known_error": "In our tests of r²SCAN, 11 of 136 crystals with a measured structure had an imaginary mode, and in 7 crystals whose lowest mode was at 20i to 73i cm⁻¹, VASP's lay within 9 cm⁻¹ of it."}, "notes": ["Wavevectors q are in the reciprocal axes of the conventional cell.", "The remaining notes are on the crystal's structure and ground state.", "The gap in r²SCAN is typically 20 to 30% too narrow, by our tests."], "caution": "Some of these results are doubtful; see the notes after them.", "values": {"conductivity_W_per_m_K": null}, "structure": {"cell": {"a": 5.75, "b": 10.293, "c": 10.389, "beta": 121.67}, "sites": [["Ba", "2a", 0, 0, 0], ["Ba", "4e", 0.1153, 0.1367, 0.6718], ["P", "4e", 0.3041, 0.6819, 0.2594], ["O", "4e", 0.1597, 0.6213, 0.3358], ["O", "4e", 0.217, 0.6038, 0.1137], ["O", "4e", 0.2198, 0.6739, 0.7214], ["O", "4e", 0.3837, 0.1751, 0.1332]], "relaxed_in": "r²SCAN", "starting_structure": "a guess, made by putting other elements into another crystal's structure, and relaxing or resizing it with learned potentials"}, "ground_state": {"method": "r²SCAN", "program": "our DFT code", "energy_above_hull_meV_per_atom": 120, "magnetic_order": "none"}, "notes_on_the_results": {"notes": ["No conductivity was calculated, since the Boltzmann equation needs every phonon to be real.", "There are imaginary modes at 6 of the 8 wavevectors that were calculated. The lowest calculated mode is 30i cm⁻¹ at q = (1/2, 0, 0). It has 65% of its kinetic energy on Ba and 28% on O. O moves furthest. So the crystal would distort at 0 K, unless zero-point motion prevents it. Heat can make such a structure stable, which harmonic phonons can't show.", "The remaining notes are on the crystal's structure and ground state.", "The crystal lies 120 meV per atom above another structure of this formula, a measured one (COD 1544726) in space group R-3m."]}, "run_times": {"this_property": ["Our DFT code, r²SCAN single point (26 atoms, 32 k-points): 41 s on 4 vCPUs (Intel Xeon).", "Our DFT code, r²SCAN single point, 185 runs: from 11 s (26 atoms, 32 k-points) to 57 s (52 atoms, 16 k-points) on 16 vCPUs, summing to 88 min.", "Our DFT code, r²SCAN DFPT permittivity and Born charges with their ground state (26 atoms, 24 k-points, further k-points of its own for the field's response): 21 s on 16 vCPUs (Intel Xeon).", "phonopy, phonon spectrum and thermal properties from given force constants (26 atoms): 15 s on 4 vCPUs (Intel Xeon).", "phonopy, phonon density of states from given force constants (26 atoms): 2 s on 4 vCPUs (Intel Xeon).", "Together these used 24 vCPU-hours."]}}